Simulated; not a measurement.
{"formula": "LiPuF6", "space_group": "R-3", "property": "relaxed structure and formation energy", "method": {"name": "r²SCAN+U (U = 1 eV on Pu)", "program": "dft", "known_error": "On 18 oxides and halides of Np and Pu in our tests, each left out of the fit of its elements' energies, it missed measured formation enthalpies by 0.04 eV per atom on average, but, partly against estimated enthalpies, it put some halides 0.05 to 0.27 too low."}, "notes": ["The values with spin–orbit coupling rest on a further run, with no atom moved and the spins started along c. All the others leave it out.", "The hull is built from a list of measured and predicted phases of these elements, in the same method. Most of those were relaxed by a learned potential and then loosely by DFT, which in a few left the potential's cell as it was.", "The energies of the metals with a U, and of O₂, F₂ and Cl₂, each have a shift that is fitted to measured formation enthalpies.", "The density takes Pu's mass number as 244.", "The formation energy is relative to bcc Li, Pu's fitted energy and F₂'s fitted energy.", "Our list of phases has no other structure of this formula, so none was compared.", "The moments on plutonium are the spins alone, without the orbital moment, which opposes the spin and is usually as large or larger. The real moments on plutonium, and their order, may be quite different, or they may vanish.", "Plutonium has no stable isotope, so this crystal is radioactive.", "The formation energy isn't corrected for spin–orbit coupling.", "In our tests on NpO₂ and PuO₂, the gap in r²SCAN+U was 0.9 to 1.4 eV too narrow (against the measured gaps in McCleskey et al., J. Appl. Phys. 113, 013515, 2013).", "r²SCAN+U can choose the wrong magnetic order, or give one to a crystal that really has none."], "caution": "Some of these results are doubtful; see the notes after them.", "structure": {"cell": {"a": 5.173, "c": 14.263}, "sites": [["Li", "3a", 0, 0, 0], ["Pu", "3b", 0, 0, 0.5], ["F", "18f", 0.0073, 0.3663, 0.7494]], "relaxed_in": "r²SCAN+U (U = 1 eV on Pu)", "before_relaxation": {"source": "a calculated one from the Alexandria database", "space_group": "R-3", "cell": {"a": 5.37, "c": 14.474}, "sites": [["Li", "3a", 0, 0, 0], ["Pu", "3b", 0, 0, 0.5], ["F", "18f", 0.0029, 0.3839, 0.7501]]}}, "values": {"formation_energy_eV_per_atom": -3.341, "energy_above_hull_meV_per_atom": 0, "band_gap_eV": 2.31, "gap_is_direct": true, "least_direct_gap_eV": 2.31, "density_g_per_cm3": 5.5, "volume_Å3_per_atom": 13.77, "magnetic_order": "ferromagnetic", "kind_of_order_is_decided_in_this_method": false, "net_moment_μB_per_formula_unit": 3.0, "band_gap_with_spin_orbit_eV": 2.28, "dimensions_of_bonding": 3, "is_polar": false, "nearest_neighbours_Å": {"Li–F": 2.01, "Pu–F": 2.07}, "neighbours": {"Li": "6 F at 2.01 Å [LiF₆ octahedron]", "Pu": "6 F at 2.07 Å [PuF₆ octahedron]", "F": "1 Li at 2.01 Å and 1 Pu at 2.07 Å"}, "shortest_distances_of_other_pairs_Å": {"Li–Pu": 3.82}, "lowest_mixture_of_other_formulas": [{"formula": "Li2PuF6", "space_group": "P-31m", "share_of_atoms": 0.562, "formation_energy_eV_per_atom": -3.575, "structure_is_from": "OQMD"}, {"formula": "PuF6", "space_group": "Pnma", "share_of_atoms": 0.438, "formation_energy_eV_per_atom": -2.898, "structure_is_from": "Alexandria"}], "energy_above_that_mixture_meV_per_atom": -62}, "notes_on_the_results": {"notes": ["DFT reaches this structure both by itself and after a learned potential has taken the relaxation's first steps. No distortion of lower symmetry was looked for, except any that an order of spins or orbitals brings, so the crystal may be unstable against one.", "The lowest orders that were compared lie within 1 meV per magnetic atom of each other, so in this method the crystal would order only below about 10 K, if at all, unless other pairs of spins couple more strongly.", "Through its 6 F, Li shares corners with 6 Pu. Through its 6 F, Pu shares corners with 6 Li.", "The relaxed crystal is itself among the listed phases, one from OQMD.", "The magnetic order is undecided, since the lowest states are too close to rank with confidence.", "Occupations of the f shells' natural orbitals, out of 1 for each spin, with U = 1 eV on Pu: Pu, majority 0.98 × 3, 0.26 × 3, 0.00 and minority 0.19 × 2, 0.18, 0.07 × 3, 0.00. These 5f orbitals are found without spin–orbit coupling, which would mix them, so the real states are combinations of them.", "The electrons with a U may settle in several states, and this is the lowest that a search found in this cell.", "The band gap is direct, at the zone-boundary point k = (0.5, 0, 0.5). Both edges of the gap belong to the majority spin. Here k is in the reciprocal axes of the conventional cell."]}, "run_times": {"relaxation_and_ground_state": ["The learned potential PET-OMat, first guess at the structure, which DFT may not use (8 atoms): 12 s on 4 vCPUs (AMD EPYC).", "r²SCAN+U single point, 15 runs: from 10 s (8 atoms, 4×4×4 k-mesh, light settings) to 5.2 min (8 atoms, 98 k-points, spin-polarised) on 4 vCPUs (Intel Xeon), summing to 21 min.", "r²SCAN+U single point, 4 runs (spin-polarised): from 13 s (8 atoms, 4×4×4 k-mesh) to 61 s (16 atoms, 256 k-points) on 16 vCPUs (Intel Xeon), summing to 1.9 min.", "r²SCAN+U search for the lowest filling of the orbitals, 3 runs (8 atoms, 25 k-points, spin-polarised, light settings): 12 s to 3.6 min each on 4 vCPUs (Intel Xeon), summing to 7.1 min.", "r²SCAN+U relaxation, 3 runs (8 atoms, spin-polarised): from 50 s (98 k-points, 2 steps) to 2.5 min (4×4×4 k-mesh, 9 steps) on 4 vCPUs (Intel Xeon), summing to 5.0 min.", "r²SCAN+U single point with band energies, 3 runs (8 atoms, 8×8×8 k-mesh, spin-polarised): from 13 s (bands at 32 k-points) to 24 s (bands at 30 k-points) on 16 vCPUs (Intel Xeon), summing to 54 s.", "r²SCAN+U single point with band energies (8 atoms, 4×4×4 k-mesh, bands at 13 k-points, spin-polarised): 16 s on 4 vCPUs (Intel Xeon).", "r²SCAN+U+SOC single point with band energies (8 atoms, 4×4×4 k-mesh, bands at 13 k-points): 88 s on 4 vCPUs (Intel Xeon).", "Together these used 3.1 vCPU-hours."]}}